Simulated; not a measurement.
{"formula": "Y6OsCl10", "space_group": "P-1", "property": "Mössbauer parameters", "of": {"nucleus": "189Os"}, "method": {"name": "r²SCAN+rVV10", "program": "dft", "known_error": "In our tests its isomer shifts missed 5 measured ones by 0.18 mm/s on average, of a range of 5.3."}, "notes": ["The parameters are for atoms at rest. They are calculated with harder PAW data than usual. Velocities are for the γ ray of 36.2 keV. The coupling is eQVzz, for the ground level's tabulated quadrupole moment Q of +860 mb (Stone, IAEA, INDC(NDS)-0833, 2021).", "The hyperfine field rests on the calculated magnetic order, leaves out its orbital and dipolar parts, which can be as large, and isn't given as a value. It has hardly been tested at this nucleus, and may be several times off.", "The isomer shift is against a source of ¹⁸⁹Ir, from the density at the nucleus by a straight line that is fitted to the measured shifts of 5 sites. So few sites, none of them in an alloy, make the known error itself unsure, and three of them are complex ions, which we calculated in salts of our own choice. We haven't compared this nucleus's calculated couplings with measured ones.", "Spin–orbit coupling is left out, which can move the gradients at and beside Os. In our tests it moved some heavy elements' by next to nothing, and Bi's in Bi₂Se₃ by over half.", "The gradients are those of the magnetic state, whose order, uneven filling of the orbitals or slight distortion can give a site a gradient or an asymmetry that the structure's symmetry forbids.", "The remaining notes are on the crystal's structure and ground state.", "r²SCAN+rVV10 can choose the wrong magnetic order, or give one to a crystal that really has none."], "caution": "The crystal's structure or ground state is in some doubt; see the notes after the results.", "values": {"sites": {"Os": {"isomer_shift_mm_per_s": -3.14, "contact_hyperfine_field_T": null}}}, "structure": {"cell": {"a": 7.041, "b": 8.76, "c": 8.717, "alpha": 110.33, "beta": 96.9, "gamma": 107.64}, "sites": [["Y", "2i", 0.0189, 0.6825, 0.8909], ["Y", "2i", 0.1338, 0.0503, 0.7487], ["Y", "2i", 0.3857, 0.1524, 0.2007], ["Os", "1a", 0, 0, 0], ["Cl", "2i", 0.0971, 0.3733, 0.8344], ["Cl", "2i", 0.1917, 0.7318, 0.6345], ["Cl", "2i", 0.2577, 0.0814, 0.4612], ["Cl", "2i", 0.375, 0.4726, 0.2872], ["Cl", "2i", 0.4477, 0.8223, 0.0773]], "relaxed_in": "r²SCAN+rVV10", "starting_structure": "a guess, made by putting other elements into another crystal's structure, and relaxing or resizing it with learned potentials"}, "ground_state": {"method": "r²SCAN+rVV10", "program": "dft", "energy_above_hull_meV_per_atom": 36, "magnetic_order": "ferromagnetic", "kind_of_order_is_decided_in_this_method": false}, "notes_on_the_results": {"notes": ["At Os the calculation gives a contact hyperfine field of −59.3 T, counted as positive along the crystal's net spin moment.", "By Löwdin's projections, Os's d orbitals hold 7.16 electrons, and dxy + dx²−y² − (dxz + dyz)/2 − dz² is +0.02, with z along the axis of Vzz. These counts move charge from anions to cations, so they compare only between sites with like neighbours, and to about 0.03 electron. A positive imbalance makes Vzz more positive, but uneven p orbitals, which aren't counted, often outweigh it.", "The remaining notes are on the crystal's structure and ground state.", "The magnetic order is undecided, since a rougher run with opposed spins, which are slight within the atomic spheres, ended near or below parallel spins and wasn't followed up.", "In r²SCAN+rVV10, a gap as narrow as this crystal's is often half the real one, or less."]}, "run_times": {"this_property": ["r²SCAN+rVV10 single point with electric field gradients (17 atoms, 96 k-points, spin-polarised, 800 eV cutoff): 4.4 min on 16 vCPUs (Intel Xeon).", "r²SCAN+rVV10 single point (17 atoms, 96 k-points, spin-polarised): 2.2 min on 16 vCPUs (Intel Xeon).", "Together these used 1.8 vCPU-hours."]}}